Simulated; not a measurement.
{"series": "Wet etching by H₂SO₄, with 3 further water molecules: Si(NH₂)₃ bound to SiH₃ through a bridge", "what_changes": "the bridge", "about": "These values are gathered from the members' own records, and the series may have further members that aren't given here. A pair of members is compared in the methods that have both. The methods disagree on it if two put it in opposite orders, each by more than any stated margin, and it's otherwise too close to tell if one is within that margin. Signs are counted likewise. A percentage is null where the mean size is within the margin. Agreement between methods doesn't show that they're right.", "quantities": [{"quantity": "the free-energy barrier at 25 °C, in kJ/mol, as the largest rise from the separate reactants, their complex or an intermediate", "methods_and_checks": ["Each cluster is a free molecule, whose name gives the bond that breaks after a dash, or as atoms 1 and 2 of its SMILES, and one step's rate isn't a film's etch rate. The functionals' values are def2-TZVPD single points by PySCF 2.15.1, in SMD water unless another continuum is named, on B3LYP-D4's structures, which a learned potential proposed, and with B3LYP-D4's vibrations. Any CCSD(T) is Psi4 1.11's DLPNO, with MP2's correction to the basis limit and ωB97M-V's solvation. The separate reactants are the cluster alone, and the etchant with its waters, each at 1 mol/L but for water, which is pure. Every method's barrier is along the path whose top is the lowest found by ωB97M-V, though it may start from a minimum beside that path, and every method's highest free energy is on that same path, which needn't be the lowest by the other methods. These calculations missed their check against measurements. ωB97M-V's barriers are 13 kJ/mol (17%) off on average for molecules in water, and order 49 of 53 clearly different pairs rightly, but its differences are about as far off as the measured ones are large. Against films' etch rates it's 27 kJ/mol (30%) off for Si, Ge and their compounds, and 44 (54%) too low for metals' oxides. It orders only 24 of 35 clear pairs of films rightly, and wrongly makes nitride faster than silica in dilute HF, and Ge slower than Si in H₂O₂.", "The etchant's parts start together, and the cost of bringing them together from a dilute bath is left out."]}, {"quantity": "the path's highest free energy above the separate reactants at 25 °C, in kJ/mol", "methods_and_checks": ["Each cluster is a free molecule, whose name gives the bond that breaks after a dash, or as atoms 1 and 2 of its SMILES, and one step's rate isn't a film's etch rate. The functionals' values are def2-TZVPD single points by PySCF 2.15.1, in SMD water unless another continuum is named, on B3LYP-D4's structures, which a learned potential proposed, and with B3LYP-D4's vibrations. Any CCSD(T) is Psi4 1.11's DLPNO, with MP2's correction to the basis limit and ωB97M-V's solvation. The separate reactants are the cluster alone, and the etchant with its waters, each at 1 mol/L but for water, which is pure. Every method's barrier is along the path whose top is the lowest found by ωB97M-V, though it may start from a minimum beside that path, and every method's highest free energy is on that same path, which needn't be the lowest by the other methods. These calculations missed their check against measurements. ωB97M-V's barriers are 13 kJ/mol (17%) off on average for molecules in water, and order 49 of 53 clearly different pairs rightly, but its differences are about as far off as the measured ones are large. Against films' etch rates it's 27 kJ/mol (30%) off for Si, Ge and their compounds, and 44 (54%) too low for metals' oxides. It orders only 24 of 35 clear pairs of films rightly, and wrongly makes nitride faster than silica in dilute HF, and Ge slower than Si in H₂O₂.", "The etchant's parts start together, and the cost of bringing them together from a dilute bath is left out."], "members": [{"member": "Si(NH₂)₃–NHSiH₃", "ωB97M-V": -33.8, "PBE0-D3(BJ)": -38.0, "r²SCAN-D4": -34.5, "LC-ωPBE-D3(BJ)": -41.5, "ωB97M-V in C-PCM": -33.8}, {"member": "Si(NH₂)₃–N(SiH₃)₂", "ωB97M-V": -16.2, "PBE0-D3(BJ)": -18.0, "r²SCAN-D4": -15.3, "LC-ωPBE-D3(BJ)": -23.3}]}, {"quantity": "the free energy of the whole reaction with the neutral reagent, between separate molecules with no explicit water at 25 °C, in kJ/mol", "methods_and_checks": ["Each cluster is a free molecule, whose name gives the bond that breaks after a dash, or as atoms 1 and 2 of its SMILES, and one step's rate isn't a film's etch rate. The functionals' values are def2-TZVPD single points by PySCF 2.15.1, in SMD water unless another continuum is named, on B3LYP-D4's structures, which a learned potential proposed, and with B3LYP-D4's vibrations. Any CCSD(T) is Psi4 1.11's DLPNO, with MP2's correction to the basis limit and ωB97M-V's solvation. The separate reactants are the cluster alone, and the etchant with its waters, each at 1 mol/L but for water, which is pure.", "Against eight measured equilibria, ωB97M-V's net reactions are 28 kJ/mol (109%) too favourable for the four in which HF replaces a borate's OH, and 6 (47%) off on average for the rest."], "members": [{"member": "Si(NH₂)₃–NHSiH₃", "note": "The form of N[Si](N)(N)OS(=O)(=O)O that is used has NH₃(Si) and O(S) in place of the named form's NH₂(Si) and OH(S), since none was found that is clearly lower by ωB97M-V.", "ωB97M-V": -118.3, "PBE0-D3(BJ)": -118.1, "r²SCAN-D4": -121.5, "LC-ωPBE-D3(BJ)": -122.7, "CCSD(T)": -116.5, "ωB97M-V in C-PCM": -108.8}, {"member": "Si(NH₂)₃–N(SiH₃)₂", "note": "The form of N[Si](N)(N)OS(=O)(=O)O that is used has NH₃(Si) and O(S) in place of the named form's NH₂(Si) and OH(S), since none was found that is clearly lower by ωB97M-V.", "ωB97M-V": -118.1, "PBE0-D3(BJ)": -117.4, "r²SCAN-D4": -122.5, "LC-ωPBE-D3(BJ)": -120.1, "CCSD(T)": -118.1, "ωB97M-V in C-PCM": -108.7}], "agreement": {"margin": 4.0, "all methods": {"on_each_member's_sign": {"agree": 2, "disagree": 0}, "on_each_pair's_order": {"agree": 0, "disagree": 0, "too_close_to_tell": 1}}, "PBE0-D3(BJ) against ωB97M-V": {"on_each_member's_sign": {"agree": 2, "disagree": 0}, "on_each_pair's_order": {"agree": 0, "disagree": 0, "too_close_to_tell": 1}, "mean_difference": 0.45, "mean_absolute_difference_as_percent_of_the_mean_size": 0.4, "mean_absolute_difference_in_changes_between_members_as_percent_of_their_mean_size": null}, "r²SCAN-D4 against ωB97M-V": {"on_each_member's_sign": {"agree": 2, "disagree": 0}, "on_each_pair's_order": {"agree": 0, "disagree": 0, "too_close_to_tell": 1}, "mean_difference": -3.8, "mean_absolute_difference_as_percent_of_the_mean_size": 3.2, "mean_absolute_difference_in_changes_between_members_as_percent_of_their_mean_size": null}, "LC-ωPBE-D3(BJ) against ωB97M-V": {"on_each_member's_sign": {"agree": 2, "disagree": 0}, "on_each_pair's_order": {"agree": 0, "disagree": 0, "too_close_to_tell": 1}, "mean_difference": -3.2, "mean_absolute_difference_as_percent_of_the_mean_size": 2.7, "mean_absolute_difference_in_changes_between_members_as_percent_of_their_mean_size": null}, "CCSD(T) against ωB97M-V": {"on_each_member's_sign": {"agree": 2, "disagree": 0}, "on_each_pair's_order": {"agree": 0, "disagree": 0, "too_close_to_tell": 1}, "mean_difference": 0.9, "mean_absolute_difference_as_percent_of_the_mean_size": 0.8, "mean_absolute_difference_in_changes_between_members_as_percent_of_their_mean_size": null}, "ωB97M-V in C-PCM against ωB97M-V": {"on_each_member's_sign": {"agree": 2, "disagree": 0}, "on_each_pair's_order": {"agree": 0, "disagree": 0, "too_close_to_tell": 1}, "mean_difference": 9.45, "mean_absolute_difference_as_percent_of_the_mean_size": 8.0, "mean_absolute_difference_in_changes_between_members_as_percent_of_their_mean_size": null}}}]}